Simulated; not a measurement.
{"formula": "C28H28N4O2S2", "space_group": "P-1", "property": "Bader charges", "method": {"name": "r²SCAN+rVV10, with Bader's analysis of the density", "program": "our DFT code", "known_error": "In our tests on over 100 crystals, our DFT code's and VASP's mean charges of an element differed by 0.01 e in the median, and by about 0.3 e at most, in perchlorates, where our DFT code's match a calculation with all the electrons."}, "notes": ["Sites are numbered by element in the order of the structure's list, and are given only where an element's atoms differ by 0.05 e or more.", "A Bader charge is not an oxidation state: in a salt it's usually smaller, and in an alloy it also counts how the atoms share the space.", "Our own script averages the atoms' charges, and gives any maximum of the density on a bond between two like atoms of a non-metal or metalloid to those atoms.", "The remaining notes are on the crystal's structure and ground state.", "In a crystal of molecules, the gap in r²SCAN+rVV10 was typically 35 to 45% narrower than by G₀W₀ in our tests."], "structure": {"cell": {"a": 7.727, "b": 9.159, "c": 9.52, "alpha": 73.49, "beta": 81.93, "gamma": 71.66}, "sites": [["C", "2i", 0.0431, 0.2791, 0.2593], ["C", "2i", 0.0728, 0.4366, 0.9977], ["C", "2i", 0.106, 0.1392, 0.3651], ["C", "2i", 0.1287, 0.2962, 0.1179], ["C", "2i", 0.1778, 0.6005, 0.3668], ["C", "2i", 0.2171, 0.9804, 0.8382], ["C", "2i", 0.2196, 0.8595, 0.966], ["C", "2i", 0.2753, 0.1683, 0.0937], ["C", "2i", 0.3008, 0.9449, 0.7085], ["C", "2i", 0.3055, 0.7026, 0.9617], ["C", "2i", 0.3277, 0.0322, 0.2067], ["C", "2i", 0.3873, 0.6651, 0.832], ["C", "2i", 0.3864, 0.787, 0.7044], ["C", "2i", 0.4018, 0.3569, 0.467], ["H", "2i", 0.041, 0.1239, 0.4751], ["H", "2i", 0.071, 0.6271, 0.7123], ["H", "2i", 0.0883, 0.5767, 0.4641], ["H", "2i", 0.1011, 0.6422, 0.2684], ["H", "2i", 0.1578, 0.4348, 0.8967], ["H", "2i", 0.154, 0.1039, 0.8394], ["H", "2i", 0.1561, 0.8879, 0.0675], ["H", "2i", 0.2445, 0.6871, 0.3735], ["H", "2i", 0.3042, 0.0397, 0.6103], ["H", "2i", 0.3058, 0.6069, 0.0597], ["H", "2i", 0.3478, 0.1755, -0.013], ["H", "2i", 0.3932, 0.8476, 0.4784], ["H", "2i", 0.4403, 0.9309, 0.1907], ["H", "2i", 0.4477, 0.5426, 0.8289], ["O", "2i", 0.3144, 0.4572, 0.3508], ["N", "2i", 0.2462, 0.0161, 0.3413], ["N", "2i", 0.4594, 0.7618, 0.5663], ["S", "2i", 0.3439, 0.3681, 0.6409]], "relaxed_in": "r²SCAN+rVV10", "starting_structure": "a measured one from the Crystallography Open Database"}, "values": {"mean_charges_e": {"C": 0.18, "H": 0.09, "O": -1.16, "N": -1.33, "S": -0.03}, "charges_of_unlike_sites_e": {"C1": -0.02, "C2": -0.03, "C3": 0.53, "C4": 0.0, "C5": 0.42, "C6": -0.04, "C7": -0.04, "C8": -0.03, "C9": -0.02, "C10": -0.04, "C11": 0.55, "C12": -0.01, "C13": 0.37, "C14": 0.91, "H1": 0.06, "H2": 0.09, "H3": 0.07, "H4": 0.05, "H5": 0.06, "H6": 0.05, "H7": 0.05, "H8": 0.07, "H9": 0.06, "H10": 0.05, "H11": 0.06, "H12": 0.51, "H13": 0.08, "H14": 0.08}, "mean_basin_volumes_Å3": {"C": 10.4, "H": 6.1, "O": 13.2, "N": 14.9, "S": 31.2}}, "ground_state": {"method": "r²SCAN+rVV10", "program": "our DFT code", "energy_above_hull_meV_per_atom": 204, "magnetic_order": "none"}, "run_times": {"this_property": ["Our DFT code, r²SCAN+rVV10 single point with Bader charges (64 atoms, 72 k-points): 38 s on 16 vCPUs (AMD EPYC)."]}}